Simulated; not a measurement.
{"formula": "ScZr4N4", "space_group": "I4/m", "property": "Bader charges", "method": {"name": "r²SCAN, with Bader's analysis of the density", "program": "our DFT code", "known_error": "In our tests on over 100 crystals, our DFT code's and VASP's mean charges of an element differed by 0.01 e in the median, and by about 0.3 e at most, in perchlorates, where our DFT code's match a calculation with all the electrons."}, "notes": ["A Bader charge is not an oxidation state: in a salt it's usually smaller, and in an alloy it also counts how the atoms share the space.", "Our own script averages the atoms' charges, and gives any maximum of the density on a bond between two like atoms of a non-metal or metalloid to those atoms.", "Electrons between the atoms, as in an electride, count as an atom's unless the density has a maximum there."], "values": {"mean_charges_e": {"Sc": 1.47, "Zr": 1.63, "N": -2.0}, "mean_basin_volumes_Å3": {"Sc": 11.4, "Zr": 14.2, "N": 13.1}}, "structure": {"cell": {"a": 7.266, "c": 4.57}, "sites": [["Sc", "2a", 0, 0, 0], ["Zr", "8h", 0.1879, 0.3891, 0], ["N", "8h", 0.0992, 0.7013, 0]], "relaxed_in": "r²SCAN", "starting_structure": "a calculated one from the Alexandria database"}, "ground_state": {"method": "r²SCAN", "program": "our DFT code", "energy_above_hull_meV_per_atom": 45, "magnetic_order": "none"}, "run_times": {"this_property": ["Our DFT code, r²SCAN single point with Bader charges (9 atoms, 768 k-points): 18 s on 4 vCPUs (AMD EPYC)."]}}